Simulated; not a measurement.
{"material": "amorphous SiO₂/largely crystalline HfO₂ with an oxide layer of 50% Dy and 50% Gd", "family": "dipole layers between amorphous silica and largely crystalline hafnia", "design": {"dopant": "Dy", "codopant": "Gd", "share": 50}, "added_cations_1e14_per_cm2": {"Dy": 3.63, "Gd": 3.63}, "method": "Learned potentials made this structure. NEP89 quenched the two films, and PET-MAD relaxed them, and then, with every mass set to 25 u, melted the middle of the stack at 5000 K, held it at 3200 K for 4.5 ps, cooled it to 1400 K in 9 ps and then to 100 K, and relaxed it. r²SCAN in VASP at 420 eV (PAW, Γ point, dipole correction) then relaxed it for up to 12 steps, towards 0.12 eV/Å. Atoms tagged 0 stayed where the potentials put them, and those tagged 2 moved as one body. A threshold shift is the vacuum step of a blank, which is the same stack with a layer of HfO₂, less this stack's. The learned potential is poor for open 4f shells, so it melted Y in place of Dy, and only the DFT relaxation tells the two apart. There Dy is trivalent, with its 4f electrons held in the core, so their levels are left out of the gap. The learned potential is poor for open 4f shells, so it melted Y in place of Gd, and only the DFT relaxation tells the two apart. There Gd is trivalent, with its 4f electrons held in the core, so their levels are left out of the gap. Our DFT code has no PAW file of Eu, Gd or Yb with 4f in the core, so VASP calculated these cells. The undoped ones are our DFT code's.", "check_against_measurements": "This method missed its check: for six elements, differences between mean shifts were 0.32 V off, where 0.25 was allowed and predicting no change gives 0.44. That supports a large change's direction, and not its size. The other quantities are unchecked. Measured with Dy alone, in other stacks: about −0.25 V from a 1 nm cap, of which an unknown share reached the interface (Van Elshocht et al., Journal of Vacuum Science and Technology B 27, 209, 2009). Measured with Gd alone, in other stacks: about −0.35 V from a cap of unknown dose, though +0.11 V without the gate's silicon overlayer (Caraveo-Frescas et al., Applied Physics Letters, 2012).", "limits": "There is no silicon channel, gate metal or fixed charge, and the layer was put at the interface by hand. The potentials have no explicit long-range electrostatics. PET-MAD's energies favour large dipoles more than r²SCAN's do, so it probably exaggerates differences between layers. The slab's free faces can set its gap. The melt's height is fixed by an assumed volume for each oxide, which the added thickness mostly repeats.", "note": "This is one small glass. Its step scatters from glass to glass by 0.6 to 1.2 V, depending on the layer, so only the mean of many is a prediction. A state's shares are of its weight inside VASP's PAW spheres, and another division would give other shares.", "caution": "Some of these results are doubtful; see the notes after them.", "zero_of_the_shifts": "The blank only adds HfO₂ to HfO₂, which should shift nothing, yet its vacuum step lies 0.26 ± 0.05 V from that of the stack with no layer, for an unknown cause. So the zero of these shifts is unsure by about that much, and those from the blank were mostly more negative than the measured ones.", "threshold_shift_of_all_cells_V": {"mean": -0.397, "standard_error": 0.07, "cells": 128, "mean_from_the_stack_with_no_layer": -0.133}, "r2SCAN": {"vacuum_step_hafnia_less_silica_eV": -1.3, "slab_gap_eV": 4.559, "highest_filled_state_shares": {"O": 0.94, "Si": 0.0, "Hf": 0.06, "Gd": 0.0, "Dy": 0.0}, "lowest_empty_state_shares": {"O": 0.14, "Si": 0.0, "Hf": 0.85, "Gd": 0.0, "Dy": 0.0}, "threshold_shift_V": -0.561, "largest_force_left_eV_per_angstrom": 0.098, "dopants": {"Dy": {"effective_coordination_number": 5.28, "oxygen_bond_angstrom": 2.302, "share_of_its_oxygens_on_Si": 0.45, "share_of_its_oxygens_on_Hf": 0.6}, "Gd": {"effective_coordination_number": 5.21, "oxygen_bond_angstrom": 2.284, "share_of_its_oxygens_on_Si": 0.57, "share_of_its_oxygens_on_Hf": 0.48}}, "Si_O_Si_bridges": 41, "oxygens_on_one_Si": 14, "O_O_bonds": 0}, "structure_from_the_learned_potentials": {"cell_angstrom": [10.5, 10.5, 29.0], "elements": "O O O O Si O Si O O O O O Si O O Si Si Si O Si Si O O O Si O Si O O Si O O O Si O O O O O Si Si O O Si O O O O O Si Si O O O O O O Si Si O Si O O O Si Si O O Si O O Si O Hf Hf O O O O O O O O O O O O Hf O O Hf Hf O O O Hf Hf O O Hf O Hf Hf O Hf Hf Hf Hf O O Hf O Hf O O O O O O O O O O Hf O O O O Hf Hf Hf Hf O O O O Hf O Hf O O Hf O O Gd O Gd Dy O Gd O Dy O Dy O O O O Gd O O Dy O O", "tags": "01001111001000010100011011110001001000001110110010001011111100011010110121211222221112211222122211121112112111222212111121112122211212222221211111111111111111111111", "positions_angstrom": [[7.958, 3.794, 7.596], [6.132, 8.609, 10.035], [5.118, 6.359, 5.296], [9.864, 5.05, 6.045], [2.947, 9.585, 9.533], [1.029, 2.876, 9.926], [4.445, 5.475, 12.623], [3.938, 9.707, 12.906], [9.252, 0.925, 7.747], [0.346, 1.408, 5.614], [4.64, 1.274, 14.203], [6.62, 9.999, 7.609], [1.799, 3.466, 8.558], [5.679, 4.941, 7.384], [5.818, 0.955, 5.436], [10.225, 4.626, 14.582], [1.825, 1.175, 6.291], [3.21, 8.368, 12.358], [1.164, 7.209, 6.502], [4.845, 2.131, 5.987], [5.746, 4.946, 5.752], [3.703, 2.901, 11.359], [8.782, 1.201, 12.361], [1.703, 10.051, 6.297], [1.013, 1.234, 10.513], [5.932, 3.59, 9.638], [7.214, 7.912, 11.031], [7.62, 1.794, 14.567], [5.318, 7.782, 7.625], [0.31, 5.913, 7.076], [3.46, 8.271, 5.95], [4.572, 5.261, 11.031], [8.858, 8.914, 8.776], [5.643, 9.071, 8.558], [3.062, 8.543, 10.768], [2.117, 8.838, 8.376], [7.311, 4.863, 5.287], [4.976, 3.59, 5.235], [1.847, 2.175, 7.579], [2.095, 8.552, 6.777], [9.414, 7.482, 9.409], [8.96, 5.336, 15.259], [7.782, 0.631, 9.932], [9.296, 1.217, 6.117], [9.941, 3.122, 13.897], [3.289, 3.927, 9.036], [4.357, 10.012, 8.876], [9.771, 6.56, 8.102], [8.055, 6.882, 10.097], [6.4, 3.652, 8.068], [5.002, 7.804, 6.025], [8.697, 2.614, 5.541], [10.429, 7.614, 10.653], [8.28, 0.032, 5.568], [10.302, 0.331, 9.991], [9.679, 0.512, 14.844], [6.129, 9.593, 14.236], [9.017, 0.017, 9.047], [5.249, 0.111, 13.274], [0.307, 5.542, 13.336], [6.719, 10.214, 5.972], [3.318, 1.574, 5.714], [5.481, 2.404, 7.497], [1.068, 1.507, 12.079], [7.725, 0.303, 11.517], [8.514, 4.124, 6.099], [2.331, 0.496, 9.972], [6.064, 8.851, 5.347], [9.113, 1.692, 13.899], [6.84, 7.19, 12.378], [1.253, 4.799, 7.809], [4.407, 3.818, 10.242], [6.313, 2.436, 21.941], [9.09, 9.339, 19.444], [7.777, 2.434, 23.334], [8.325, 10.431, 17.505], [10.38, 4.206, 20.175], [1.059, 5.937, 21.944], [1.06, 9.441, 21.941], [1.062, 2.44, 21.951], [9.035, 9.45, 21.743], [3.824, 7.69, 23.7], [8.021, 4.521, 19.216], [8.216, 7.258, 18.598], [3.083, 4.861, 13.303], [6.63, 4.182, 23.763], [3.787, 9.451, 21.745], [7.859, 10.188, 15.555], [7.1, 9.418, 19.448], [3.822, 4.188, 23.711], [5.2, 7.685, 22.234], [7.782, 5.934, 23.333], [4.984, 7.706, 20.118], [1.385, 7.689, 23.753], [9.038, 2.438, 21.752], [5.194, 0.687, 22.233], [6.246, 3.942, 18.409], [2.389, 0.619, 19.603], [6.883, 8.055, 16.466], [10.444, 0.69, 22.236], [0.806, 7.438, 15.795], [6.273, 7.775, 18.406], [3.605, 9.482, 19.645], [6.635, 7.685, 23.759], [3.728, 5.922, 19.504], [6.349, 0.559, 18.369], [7.782, 9.438, 23.33], [3.533, 2.393, 19.495], [9.984, 0.691, 19.854], [4.954, 0.625, 20.083], [2.532, 5.937, 23.33], [6.309, 9.436, 21.944], [2.53, 2.438, 23.338], [9.07, 4.189, 23.707], [2.508, 4.257, 19.441], [1.378, 0.687, 23.762], [10.304, 2.756, 17.931], [4.943, 4.13, 20.084], [2.542, 7.697, 19.465], [4.985, 2.292, 18.148], [9.069, 0.686, 23.708], [4.154, 7.701, 15.388], [2.648, 5.935, 17.439], [9.392, 5.94, 19.652], [6.627, 0.687, 23.759], [2.36, 2.424, 17.674], [3.82, 0.69, 23.707], [1.381, 4.191, 23.765], [10.447, 7.69, 22.231], [9.184, 2.662, 19.57], [1.495, 7.748, 17.671], [10.446, 4.186, 22.239], [2.443, 9.55, 17.312], [9.037, 5.94, 21.747], [9.074, 7.691, 23.7], [3.789, 5.934, 21.747], [2.531, 9.441, 23.328], [3.787, 2.442, 21.752], [5.194, 4.183, 22.238], [10.416, 8.999, 17.929], [6.311, 5.933, 21.948], [1.347, 4.198, 17.686], [4.924, 9.366, 18.063], [6.082, 0.513, 16.396], [1.78, 3.491, 12.187], [8.692, 8.412, 14.629], [9.129, 7.16, 16.411], [10.153, 7.722, 12.811], [6.2, 0.558, 12.039], [5.879, 3.044, 14.798], [0.079, 5.977, 18.024], [4.264, 9.764, 15.956], [6.357, 4.086, 16.497], [6.188, 7.295, 14.423], [5.399, 5.93, 18.311], [4.201, 7.112, 12.784], [7.371, 2.157, 18.989], [1.02, 4.45, 15.614], [2.425, 6.402, 14.856], [10.178, 7.753, 20.2], [8.158, 9.206, 11.625], [0.932, 0.715, 17.911], [5.612, 5.04, 13.666], [1.826, 8.038, 13.13]]}, "structure_after_r2SCAN": {"cell_angstrom": [10.5, 10.5, 29.0], "elements": "O O O O Si O Si O O O O O Si O O Si Si Si O Si Si O O O Si O Si O O Si O O O Si O O O O O Si Si O O Si O O O O O Si Si O O O O O O Si Si O Si O O O Si Si O O Si O O Si O Hf Hf O O O O O O O O O O O O Hf O O Hf Hf O O O Hf Hf O O Hf O Hf Hf O Hf Hf Hf Hf O O Hf O Hf O O O O O O O O O O Hf O O O O Hf Hf Hf Hf O O O O Hf O Hf O O Hf O O Gd O Gd Dy O Gd O Dy O Dy O O O O Gd O O Dy O O", "tags": "01001111001000010100011011110001001000001110110010001011111100011010110121211222221112211222122211121112112111222212111121112122211212222221211111111111111111111111", "positions_angstrom": [[7.958, 3.794, 7.596], [6.127, 8.626, 10.02], [5.118, 6.359, 5.296], [9.864, 5.05, 6.045], [2.95, 9.577, 9.523], [1.028, 2.861, 9.908], [4.407, 5.508, 12.58], [3.903, 9.761, 12.704], [9.252, 0.925, 7.747], [0.346, 1.408, 5.614], [4.473, 1.348, 13.998], [6.62, 9.999, 7.609], [1.799, 3.466, 8.558], [5.679, 4.941, 7.384], [5.818, 0.955, 5.436], [10.116, 4.794, 14.368], [1.825, 1.175, 6.291], [3.161, 8.397, 12.271], [1.164, 7.209, 6.502], [4.845, 2.131, 5.987], [5.746, 4.946, 5.752], [3.704, 2.939, 11.361], [8.835, 1.117, 12.41], [1.703, 10.051, 6.297], [1.034, 1.234, 10.531], [5.93, 3.621, 9.639], [7.2, 7.924, 11.003], [7.558, 1.875, 14.432], [5.318, 7.782, 7.625], [0.31, 5.913, 7.076], [3.46, 8.271, 5.95], [4.497, 5.311, 10.984], [8.858, 8.914, 8.776], [5.643, 9.071, 8.558], [3.057, 8.45, 10.677], [2.117, 8.838, 8.376], [7.311, 4.863, 5.287], [4.976, 3.59, 5.235], [1.847, 2.175, 7.579], [2.095, 8.552, 6.777], [9.411, 7.48, 9.409], [8.836, 5.635, 14.845], [7.841, 0.673, 9.932], [9.296, 1.217, 6.117], [9.841, 3.266, 13.747], [3.29, 3.921, 9.015], [4.357, 10.012, 8.876], [9.771, 6.56, 8.102], [8.047, 6.882, 10.09], [6.4, 3.652, 8.068], [5.002, 7.804, 6.025], [8.697, 2.614, 5.541], [10.42, 7.619, 10.653], [8.28, 0.032, 5.568], [10.35, 0.311, 9.975], [9.698, 0.815, 15.034], [6.022, 9.726, 14.092], [9.048, 0.017, 9.049], [5.166, 0.213, 13.092], [0.349, 5.594, 13.127], [6.719, 10.214, 5.972], [3.318, 1.574, 5.714], [5.481, 2.404, 7.497], [1.059, 1.548, 12.091], [7.747, 0.316, 11.508], [8.514, 4.124, 6.099], [2.358, 0.475, 10.032], [6.064, 8.851, 5.347], [9.108, 1.802, 13.888], [6.732, 7.237, 12.328], [1.253, 4.799, 7.809], [4.399, 3.84, 10.229], [6.028, 2.694, 21.595], [8.812, 9.599, 19.147], [7.492, 2.692, 22.987], [8.118, 10.759, 17.372], [10.15, 4.439, 19.8], [0.774, 6.194, 21.598], [0.775, 9.699, 21.594], [0.777, 2.697, 21.604], [8.75, 9.707, 21.397], [3.538, 7.948, 23.353], [7.779, 4.746, 18.954], [7.911, 7.473, 18.379], [3.097, 4.853, 13.326], [6.345, 4.44, 23.417], [3.502, 9.708, 21.398], [7.702, 10.38, 15.439], [6.824, 9.66, 19.166], [3.537, 4.446, 23.364], [4.914, 7.942, 21.888], [7.497, 6.191, 22.986], [4.716, 7.946, 19.79], [1.1, 7.947, 23.406], [8.753, 2.695, 21.405], [4.908, 0.944, 21.887], [6.007, 4.191, 18.172], [2.096, 0.854, 19.238], [6.77, 8.408, 16.263], [10.159, 0.947, 21.889], [0.634, 7.608, 15.516], [6.001, 8.038, 18.137], [3.293, 9.75, 19.309], [6.35, 7.942, 23.413], [3.478, 6.168, 19.168], [6.076, 0.82, 18.132], [7.497, 9.696, 22.983], [3.241, 2.614, 19.158], [9.724, 0.938, 19.546], [4.652, 0.892, 19.755], [2.247, 6.194, 22.983], [6.024, 9.694, 21.598], [2.245, 2.696, 22.992], [8.784, 4.446, 23.36], [2.263, 4.488, 19.186], [1.093, 0.944, 23.416], [9.968, 2.982, 17.601], [4.674, 4.404, 19.774], [2.282, 7.954, 19.174], [4.709, 2.574, 17.809], [8.784, 0.944, 23.362], [4.051, 7.901, 15.3], [2.413, 6.17, 17.229], [9.122, 6.191, 19.359], [6.342, 0.944, 23.412], [2.03, 2.667, 17.417], [3.535, 0.947, 23.36], [1.096, 4.448, 23.418], [10.162, 7.947, 21.885], [8.895, 2.894, 19.258], [1.239, 8.002, 17.403], [10.161, 4.444, 21.892], [2.186, 9.777, 17.032], [8.752, 6.197, 21.401], [8.789, 7.948, 23.354], [3.504, 6.192, 21.401], [2.246, 9.699, 22.982], [3.502, 2.699, 21.406], [4.909, 4.441, 21.892], [10.123, 9.188, 17.599], [6.026, 6.19, 21.601], [0.999, 4.406, 17.562], [4.666, 9.635, 17.779], [5.896, 0.758, 16.163], [1.714, 3.582, 12.163], [8.631, 8.741, 14.476], [8.935, 7.372, 16.193], [10.134, 7.788, 12.811], [6.207, 0.659, 11.934], [5.766, 3.115, 14.686], [-0.166, 6.237, 17.757], [4.035, 9.999, 15.689], [6.328, 4.319, 16.291], [6.041, 7.445, 14.32], [5.164, 6.178, 17.994], [4.102, 7.134, 12.77], [7.052, 2.409, 18.799], [0.807, 4.641, 15.498], [2.366, 6.488, 14.798], [9.922, 8.005, 19.87], [8.14, 9.209, 11.586], [0.549, 0.949, 17.462], [5.603, 5.135, 13.592], [1.773, 8.166, 13.05]]}, "notes_on_the_results": {"known_limit": "Where our DFT code holds a lanthanide's 4f shell in the core, it uses pslibrary's PAW files with an added f projector. That projector was set by agreement with VASP, so a repeat in VASP isn't wholly independent. "}, "run_times": ["melt and quench of 2 cells with the learned potential PET-MAD, 64 runs (164 atoms): 2,118 to 5,476 s each on 4 vCPUs (AMD EPYC, Intel Xeon).", "r²SCAN relaxation in VASP, 128 runs (164 atoms): 1,031 to 5,583 s each on 16 vCPUs (AMD EPYC, Intel Xeon).", "HSE06 single point in VASP, 4 runs (164 atoms): 1,487 to 2,239 s each on 16 vCPUs (AMD EPYC)."]}